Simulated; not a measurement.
{"film": "amorphous In–Ga–Zn oxide (In:Ga:Zn = 2:1:2)", "defect": "an oxygen vacancy", "method": "Plane-wave PAW DFT in VASP 6.6.1, with the potentials In_d, Ga_d_GW, Zn, O and H, at 450 eV, in a periodic amorphous cell of about 72 metal atoms, made self-consistent at the one k-point (¼, ¼, ¼). Each run begins with a rough one in PBEsol, which in a charged cell gives a BRMIX warning, as it starts from neutral atoms. Every run is a single point at a structure that r²SCAN relaxed in our DFT code, in a cell that a learned potential had quenched. A defect's structure is a minimum from a search about one site. It needn't be the lowest there, nor its charge the stable one. The cell has one defect for about 100 O, and a uniform background cancels any charge. Its O are matched to the perfect film's by the least movement, which also names any vacant site, and a distance from the defect is from the nearest of that site and its H. The O K edge is the absorption of X-rays by one O's 1s electron, in the dipole approximation, as the mean of three polarisations. The cell is made self-consistent, without spin, with a whole 1s electron or half of one taken from that O and from the cell, in the meta-GGA r²SCAN or LAK. With that density held, the empty levels are found at four special k-points. A line's energy is its level, plus the cost in total energy of the whole hole in the same functional, plus one constant for each method, which puts crystalline ZnO's highest peak at 537.6 eV, the median of seven published spectra, which span 1.1 eV. Lines are Gaussians, 1 eV wide at half height, and there are no vibrations or excitations of a second electron. Everything is for 528 to 548 eV. The edge is where the cross-section first reaches 0.25 Mb, the mean energy is weighted by it, and a peak is a maximum that stands out by 3% of the highest. An initial-state shift is the depth of r²SCAN's 1s level with no hole, less the mean in the perfect cell. For that, the levels of the half of the atoms that lie furthest from the defect are aligned with the perfect cell's. The O is the hydroxyl's, or at a vacancy the one within 4 Å whose level the vacancy changes most, up or down. It's compared with the O at the same site of the perfect film. A film's spectrum would be the mean over all its O. In, Ga and Zn count as bonded to O within 2.65, 2.35 and 2.5 Å, and to H within 2.45, 2.2 and 2.25, and H to O within 1.3.", "film's_making": "The film is modelled by 7 cubic, periodic and stoichiometric cells of 161 atoms, with no surface and no hydrogen of their own. A learned potential cooled each from a melt, at 10 K/ps from 1,900 to 700 K, at no pressure. 1 more of this film's cells was dropped for beginning to crystallise. r²SCAN relaxed the cells to zero pressure, though a cube keeps a shear stress of about 1 GPa, and aged them: it put a vacancy (neutral, and +2) or a proton at each O, or a hydride beside each metal atom, relaxed, undid that and relaxed again, and kept any form that was over 0.04 eV lower with no O–O or metal–metal bond. A wider search can still find lower ones. A sputtered or ALD film isn't made so, and its structure may differ.", "known_errors": "At three sites in r²SCAN with a whole hole, a 3×3×3 mesh in place of the four k-points changed the cross-section by 1% on average, and moved the edge and peaks by at most 0.1 eV, though a faint peak can come or go. No larger cell was tried, and no second code has repeated a spectrum.", "lab_check": "Six measured peaks of crystalline β-Ga₂O₃, In₂O₃ and Mg(OH)₂ were compared with our nearest ones. On the scale that we had fixed beforehand, from the highest peaks of ZnO and MgO, r²SCAN's with a whole hole were 1.0 eV off on average, or 30% of the peaks' spacing, which misses our bar of 15%. That matched different peaks of MgO, so after seeing the spectra we set the scale here on ZnO alone. On it the miss is 0.5 eV (15%) with a whole hole in either functional, which is no fresh test. Half a hole does as well on the oxides, but gives no separate first peak in the hydroxide. The heights weren't checked, and we found no measured spectrum of a film like these or of a defect.", "series": "O K edges: oxygen vacancies in amorphous In–Ga–Zn oxide (In:Ga:Zn = 2:1:2)", "cell": {"name": "cell 7, site 105", "atoms_with_no_defect": "In28 Ga14 Zn28 O91", "side_Å": 12.69, "film's_density_g/cm³": 6.03}, "charge": "0", "metals_about_the_vacant_site_in_the_perfect_film": "In2Zn", "atoms_within_4_Å_of_the_defect_or_described_below,_by_their_numbers_in_this_cell,_xyz_in_Å": "the vacant site: 0.00 0.00 0.00; In 3: -1.25 -0.73 -1.21; Zn 42: -1.43 -0.01 1.82; O 145: 1.49 1.90 -0.30; Zn 54: -0.30 2.48 -0.75; O 102: -1.82 1.40 -1.37; In 0: 2.70 0.11 -0.38; O 157: 1.98 -1.95 0.47; O 151: -0.14 -0.89 2.85; Zn 45: 0.76 -2.33 2.08; O 153: -3.10 -0.37 1.01; O 127: -1.59 1.80 2.31; O 84: 0.34 -2.66 -2.05; O 80: -0.40 -0.37 -3.36; O 123: 2.52 -0.35 -2.38; Ga 36: 1.15 -1.33 -3.07; Ga 39: 1.14 -3.52 -0.60; O 125: 3.38 1.11 1.43; Ga 33: 2.50 2.77 1.11; Zn 59: -0.63 3.38 1.84; O 144: 0.02 -3.78 0.95; In 23: -3.75 1.00 -0.53; O 154: -3.37 -1.21 -1.66", "about_this_form": ["In r²SCAN this form's highest filled level lies over the conduction edge or within 0.3 eV of it, so in a larger cell the band may take its electrons."], "O": "atom 127", "is": "the most changed O within 4 Å", "neighbours_(and_how_many_O_each_metal_has)": "Ga at 1.84 Å (4 O), Zn at 1.87 Å (3 O), Zn at 1.91 Å (4 O)", "from_the_defect_Å": 3.33, "in_the_perfect_film": "Ga at 1.90 Å (4 O), Zn at 1.96 Å (4 O), Zn at 2.02 Å (4 O), In at 2.42 Å (5 O)", "moved_from_there_Å": 0.55, "initial-state_shift_in_r²SCAN_eV": -0.44, "of_which_the_change_from_the_perfect_film_eV": -0.82, "absorption_in_the_perfect_film": {"cross-section_in_Mb_at_every_0.5_eV_from_528_eV": {"r²SCAN, whole hole": "0.00 0.00 0.00 0.00 0.00 0.00 0.02 0.06 0.19 0.47 0.77 0.94 0.98 0.99 0.88 0.78 0.75 0.72 0.79 0.95 1.00 0.79 0.60 0.52 0.48 0.46 0.46 0.45 0.40 0.35 0.33 0.33 0.34 0.37 0.38 0.36 0.33 0.33 0.39 0.43 0.40", "r²SCAN, half a hole": "0.00 0.00 0.00 0.00 0.00 0.01 0.04 0.11 0.27 0.49 0.73 0.83 0.88 0.95 0.91 0.91 0.87 0.81 0.86 1.13 1.29 1.05 0.83 0.71 0.63 0.62 0.62 0.54 0.49 0.45 0.41 0.42 0.43 0.44 0.43 0.39 0.38 0.42 0.46 0.46 0.43", "LAK, whole hole": "0.00 0.00 0.00 0.00 0.00 0.01 0.03 0.09 0.26 0.57 0.79 0.90 0.96 0.97 0.82 0.71 0.67 0.68 0.78 0.94 0.96 0.75 0.57 0.50 0.46 0.44 0.44 0.44 0.39 0.35 0.33 0.32 0.33 0.36 0.37 0.35 0.32 0.34 0.40 0.44 0.40"}, "peaks_in_eV_(and_Mb)": {"r²SCAN, whole hole": "534.3 (1.00), 537.8 (1.02), 545.0 (0.38)", "r²SCAN, half a hole": "534.5 (0.95), 537.9 (1.29)", "LAK, whole hole": "534.3 (0.98), 537.8 (0.99), 544.9 (0.37), 547.5 (0.44)"}, "edge_eV": {"r²SCAN, whole hole": 532.13, "r²SCAN, half a hole": 531.95, "LAK, whole hole": 531.98}, "mean_energy_eV": {"r²SCAN, whole hole": 538.56, "r²SCAN, half a hole": 538.79, "LAK, whole hole": 538.52}}, "absorption_with_the_defect": {"cross-section_in_Mb_at_every_0.5_eV_from_528_eV": {"r²SCAN, whole hole": "0.00 0.00 0.00 0.00 0.00 0.01 0.04 0.09 0.20 0.45 0.63 0.72 0.83 0.81 0.76 0.79 0.78 0.69 0.70 0.84 0.85 0.76 0.65 0.61 0.63 0.60 0.51 0.42 0.37 0.39 0.44 0.46 0.46 0.45 0.42 0.37 0.33 0.36 0.40 0.39 0.37", "r²SCAN, half a hole": "0.00 0.00 0.00 0.00 0.01 0.04 0.08 0.14 0.31 0.45 0.46 0.58 0.75 0.77 0.76 0.87 0.86 0.76 0.84 1.00 1.04 0.90 0.75 0.74 0.79 0.77 0.64 0.53 0.49 0.55 0.57 0.56 0.54 0.53 0.47 0.41 0.41 0.45 0.44 0.41 0.43", "LAK, whole hole": "0.00 0.00 0.00 0.00 0.00 0.02 0.06 0.11 0.26 0.52 0.66 0.73 0.81 0.79 0.74 0.74 0.73 0.65 0.70 0.84 0.83 0.74 0.62 0.58 0.59 0.56 0.48 0.39 0.35 0.37 0.42 0.44 0.45 0.43 0.41 0.37 0.34 0.37 0.39 0.38 0.37"}, "peaks_in_eV_(and_Mb)": {"r²SCAN, whole hole": "534.1 (0.84), 535.7 (0.80), 537.7 (0.87), 540.0 (0.63), 543.6 (0.46)", "r²SCAN, half a hole": "534.3 (0.78), 535.7 (0.89), 537.8 (1.04), 540.2 (0.80), 543.0 (0.57), 546.6 (0.45)", "LAK, whole hole": "534.1 (0.82), 537.7 (0.85), 543.9 (0.45)"}, "edge_eV": {"r²SCAN, whole hole": 532.12, "r²SCAN, half a hole": 531.85, "LAK, whole hole": 531.99}, "mean_energy_eV": {"r²SCAN, whole hole": 538.92, "r²SCAN, half a hole": 539.18, "LAK, whole hole": 538.84}}, "change_from_the_perfect_film_eV": {"edge": {"r²SCAN, whole hole": -0.01, "r²SCAN, half a hole": -0.1, "LAK, whole hole": 0.01}, "mean energy": {"r²SCAN, whole hole": 0.36, "r²SCAN, half a hole": 0.39, "LAK, whole hole": 0.32}}, "run_times": ["r²SCAN ground state, with core levels and field gradients, in VASP, 2 runs (160 to 161 atoms): 462 to 686 s each on 16 vCPUs (AMD EPYC, Intel Xeon).", "r²SCAN single point with a core hole, and its absorption at that density, in VASP, 2 runs (160 to 161 atoms): 1,356 to 1,973 s each on 16 vCPUs (Intel Xeon).", "r²SCAN single point with half a core hole, and its absorption at that density, in VASP, 2 runs (160 to 161 atoms): 1,265 to 2,274 s each on 16 vCPUs (AMD EPYC, Intel Xeon).", "LAK single point with a core hole, and its absorption at that density, in VASP, 2 runs (160 to 161 atoms): 1,675 to 1,837 s each on 16 vCPUs (AMD EPYC).", "LAK ground state, with core levels and field gradients, in VASP, 2 runs (160 to 161 atoms): 616 to 1,085 s each on 16 vCPUs (Intel Xeon)."]}